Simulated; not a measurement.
{"formula": "Sc5HfN5", "space_group": "C2/m", "property": "barrier to an atom's migration", "of": {"atom": "N", "mechanism": "vacancy", "path": "the easiest that leads in all three directions"}, "method": {"name": "r²SCAN in a supercell, on paths from nudged elastic bands in the learned potential PET-MAD", "program": "The DFT code, with UPET 0.3.1 and ASE 3.30 for the paths", "known_error": ""}, "notes": ["The barrier is the least energy, above the lowest form of one isolated vacancy, at which the hops that were found join into one network in three directions. The energy to make the vacancy, its binding to other defects, and zero-point motion are left out.", "The supercell has 66 atoms and repeats every 9.6 Å, with the crystal's lattice held. The vacancy is neutral, since the crystal is a metal.", "The potential's own figures come from structures that the learned potential PET-MAD relaxed and DFT didn't. The potential was trained on r²SCAN.", "An element's sites are numbered in the order in which the structure lists them.", "The search follows a limited number of forms and hops, and can miss a lower path.", "Fixed settings of the search for hops, unless a run says otherwise: BFGS relaxes the defect's forms to 0.015 eV/Å or for 150 steps, whichever comes first. Each hop is first relaxed halfway along, in up to 5 of the roomiest ways past the atoms in between. Only hops that may bear on a barrier, and a few more, get a band, by one of those ways. Another way gets one only if its middle lies below that band's top, so a lower way can be missed. A band starts with 5 to 9 images between its ends, and has springs of 1 eV/Å² and the improved tangent. FIRE moves it to 0.3 eV/Å or for 25 steps, and then, with its top image climbing and looser limits for the others, to 0.04 eV/Å or for 80 steps. A band that passes a resting place is split there. A top image that hasn't settled is then moved on its own, by BFGS. A hop is given up if its ends relax to other places, if over 0.12 eV/Å is left on its top image, or if an atom jumps over 2.2 Å between images. In a larger cell BFGS relaxes each form and saddle to 0.01 eV/Å or for 110 steps, with a saddle kept from moving along its unstable mode, or along its band if none is found. It counts as lost there if its fastest atom's distance to one of its 4 nearest neighbours changes by over 0.3 Å. Any band still running 120 minutes into the search is stopped, and so is any relaxation at 180 minutes.", "Fixed settings of the denser bands in PET-MAD: up to 12 hops that still have no saddle, and may decide the easiest path or the barrier that was asked for, get such bands from two starts, and keep the lower. Those have 7 to 35 images between their ends, whatever number the run has set, and springs of 5 eV/Å². FIRE moves them whole for up to 250 steps, and only then do their top images climb, by BFGS. They are given up 220 minutes into the search, and in this potential the search's other two limits on time are 180 minutes longer than usual.", "Fixed settings of DFT's correction of a hop: it takes up to 10 quasi-Newton steps, which start from the potential's force constants and move no atom over 0.2 Å. They end once the next is predicted to change the energy by under 0.02 eV, or 0.06 after the last that is allowed, and that change is added. A saddle whose first forces reach 0.15 eV/Å (rms) is also tested by a step off it, if any step is left.", "The values leave out spin–orbit coupling."], "caution": "Some of these results are doubtful; see the notes after them.", "structure": {"cell": {"a": 10.115, "b": 4.501, "c": 6.381, "beta": 108.59}, "sites": [["Sc", "2a", 0, 0, 0], ["Sc", "4i", 0.3229, 0, 0.1695], ["Sc", "4i", 0.3295, 0, 0.657], ["Hf", "2c", 0, 0, 0.5], ["N", "2d", 0, 0.5, 0.5], ["N", "4i", 0.1642, 0, 0.3331], ["N", "4i", 0.1649, 0, 0.8318]], "relaxed_in": "r²SCAN", "starting_structure": "a calculated one from the Alexandria database"}, "values": {"barrier_in_all_three_directions_eV": 4.39, "hops_calculated_in_DFT": [{"between": "N3 and N1", "length_Å": 3.17, "saddle_above_the_lowest_form_eV": 3.85}, {"between": "N3 and N3", "length_Å": 3.21, "saddle_above_the_lowest_form_eV": 4.04}, {"between": "N3 and N2", "length_Å": 3.16, "direction": "along [201]", "saddle_above_the_lowest_form_eV": 4.36}, {"between": "N1 and N2", "length_Å": 3.18, "saddle_above_the_lowest_form_eV": 4.38}, {"between": "N3 and N2", "length_Å": 3.2, "direction": "along c", "saddle_above_the_lowest_form_eV": 4.39}, {"between": "N3 and N2", "length_Å": 3.21, "saddle_above_the_lowest_form_eV": 4.4}, {"between": "N3 and N3", "length_Å": 4.51, "direction": "along [1 0 −1]", "saddle_above_the_lowest_form_eV": 4.5}, {"between": "N3 and N1", "length_Å": 4.52, "direction": "along [102]", "saddle_above_the_lowest_form_eV": 4.61}, {"between": "N3 and N2", "length_Å": 3.18, "direction": "along c", "saddle_above_the_lowest_form_eV": 4.64}, {"between": "N3 and N1", "length_Å": 4.53, "direction": "along [1 0 −1]", "saddle_above_the_lowest_form_eV": 4.66}, {"between": "N1 and N2", "length_Å": 3.22, "direction": "along [201]", "saddle_above_the_lowest_form_eV": 5.04}, {"between": "N2 and N2", "length_Å": 3.2, "saddle_above_the_lowest_form_eV": 5.38}], "energy_above_the_lowest_form_eV": {"N3": 0.0, "N1": 0.08, "N2": 0.62}, "neighbours_of_the_moving_atom": {"at_the_limiting_saddle": "4 Sc at 1.89 to 2.18 Å and 1 N at 2.51 Å", "nearest_other_atom_there": "N at 3.48 Å", "nearest_Sc_there_had_they_not_moved": "1.67 to 2.24 Å", "nearest_Sc_when_it_is_on_its_lattice_site": "5 at 2.18 to 2.25 Å"}, "by_the_learned_potential_alone": {"barrier_in_all_three_directions_without_size_correction_eV": 3.67, "energies_along_the_limiting_hop_without_size_correction_eV": [0.06, 0.31, 1.12, 2.14, 3.01, 3.53, 3.67, 3.57, 3.5, 3.35, 3.01, 2.47, 1.79, 1.14, 0.67, 0.4, 0.28, 0.27, 0.34, 0.57, 1.0, 1.61, 2.28, 2.86, 3.26, 3.46, 3.54, 3.58, 3.43, 2.91, 2.07, 1.09, 0.3, 0.07], "limiting_hop_bows_by_Å": 2.7}}, "ground_state": {"method": "r²SCAN", "program": "dft", "energy_above_hull_meV_per_atom": 28, "magnetic_order": "none"}, "notes_on_the_results": {"notes": ["As the potential relaxes it in this supercell, without DFT, the vacancy is lowest at N1. It is 0.06 eV higher at N3 and 0.07 eV higher at N2.", "The potential's figures are counted from its own lowest form, which it puts 0.06 eV below the one that is lowest in r²SCAN.", "For 1 of the other forms, DFT's energy is that of a structure which the potential relaxed and DFT didn't, since DFT's forces on it were already small. As the potential relaxes it, the path of the 4.39 eV hop bows 2.7 Å, so there may be other ways between its ends, which weren't followed.", "The barrier isn't corrected for the strain between the defect and its periodic copies, which is often worth 0.1 eV. The potential's correction, from a cell of 264 atoms (13.5 Å), wasn't applied, since the potential misses r²SCAN's energy for a form or saddle here by over 0.2 eV. The potential's own barrier is about the same in both cells, at 3.67 and 3.63 eV.", "In the potential, and before any correction for the cell's size, the limiting hop has a resting place on the way, 3.40 eV below the saddle.", "On the potential's vacancy and saddle, r²SCAN found forces of 0.20 eV/Å (rms). Relaxing them in r²SCAN moved atoms by up to 0.20 Å. That took 1 step for the vacancy and 1 step for the saddle.", "Of 18 candidate hops, the potential has a finished band for 15. The search dropped 3 of the 18 beforehand, for lying over about 5 eV halfway or for sliding to another resting place. With no correction for the cell's size, it has the limiting hop's top at 3.67 eV. The lowest hops that this calculation left to the potential are one from N3 to N3, of 4.50 Å along b, with its top at 4.28 eV by a path that bows 2.2 Å; one from N2 to N2, of 4.50 Å along b, at 4.65 eV by a path that bows 2.2 Å; one from N2 to N2, of 4.48 Å along [102], at 4.65 eV by a path that bows 2.2 Å.", "The easiest path, which crosses the crystal along b, takes 3.85 eV, by a calculation that rests partly on structures which only the potential relaxed.", "The potential's own barrier is rough, as any over 3 eV is, since a potential learns few cells that are so squeezed.", "In the supercell the potential has 3.34 eV for the saddle that limits its own easiest path, and on the same structures, with no atom moved, a second potential, PET-OMat, has 3.30 eV."]}, "run_times": {"this_property": ["The learned potential PET-MAD, relaxations and nudged elastic bands for a vacancy's hops, then single points of the smaller cell in PET-OMat (65 atoms, at least 15 paths, minima and saddles relaxed again with 263 atoms): 74 min on 16 vCPUs (AMD EPYC).", "The learned potential PET-MAD, finite-difference Hessian to precondition DFT's steps, 15 runs (65 atoms): 44 to 85 s each on 4 vCPUs (AMD EPYC), summing to 16 min.", "r²SCAN single point, 41 runs (65 atoms, 72 k-points): 45 s to 2.6 min each on 16 vCPUs (AMD EPYC), summing to 74 min.", "Together these used 40 vCPU-hours."]}}